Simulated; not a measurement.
{"formula": "Mn3Al2Si3", "space_group": "P-1", "property": "surface energy and work function", "of": {"face": "(0 0 1)", "terminations": ["Mn, with Al at 0.29 Å and Al at 0.59 Å beneath it as cut", "Si, with Mn at 0.78 Å beneath it as cut"]}, "method": {"name": "r²SCAN on a slab", "program": "dft", "known_error": "In our r²SCAN tests on four faces of Fe and Ni, work functions were 0.25 to 1.0 eV too low, and Fe's mean surface energy matched measurement; other magnets' are untested."}, "notes": ["The slab was started in the crystal's magnetic order, and no other was tried at the face.", "The surface stress is rough: in our test on one face of a metal, it went from 0.8 to 1.9 N/m with the mesh and the thickness.", "The moments are sizes, for each element's outermost atoms, however deep those lie. Each is within a sphere whose radius is about 0.4 of its atom's shortest bond, so a change in that bond at the face changes the value by that alone.", "The slab's two sides differ, so its energy and stress are their means, and any pair of numbers is in the order of the terminations.", "The slab is bare and stoichiometric. A learned potential (PET-OMat) chose its cut and starting positions, from which r²SCAN relaxed it, with its middle held. A reconstruction may have been missed, and no other thickness was tried.", "The remaining notes are on the crystal's structure and ground state.", "r²SCAN can give a metal moments that are too large, or that the real one lacks, and can choose the wrong order."], "caution": "The crystal's structure or ground state is in some doubt; see the notes after the results.", "structure": {"cell": {"a": 4.698, "b": 6.312, "c": 7.54, "alpha": 99.7, "beta": 106.91, "gamma": 101.34}, "sites": [["Mn", "2i", 0.0201, 0.3006, 0.4077], ["Mn", "2i", 0.1263, 0.3269, 0.0625], ["Mn", "2i", 0.3867, 0.0451, 0.2292], ["Al", "2i", 0.0783, 0.6617, 0.275], ["Al", "2i", 0.4084, 0.6787, 0.0213], ["Si", "2i", 0.1658, 0.9882, 0.8817], ["Si", "2i", 0.2754, 0.046, 0.5278], ["Si", "2i", 0.4541, 0.5645, 0.6525]], "relaxed_in": "r²SCAN", "starting_structure": "a guess, made by putting other elements into another crystal's structure, and relaxing or resizing it with learned potentials", "slab": {"atoms": 64, "thickness_A": 14.0, "surface_cell": {"a": 4.7, "b": 12.58, "gamma": 79.9}}}, "values": {"mean_surface_energy_J_per_m2": 1.81, "work_function_eV": [3.77, 4.57], "mean_tensile_surface_stress_averaged_over_directions_N_per_m": 0.6, "outer_atoms_move_out_from_slab_middle_A": [{"Mn": 0.14}, {"Si": -0.08}], "moment_within_spheres_of_topmost_atoms_μB": [{"Mn": 3.7}, {"Mn": 2.89}], "their_moment_within_spheres_in_the_crystal_μB": [{"Mn": 1.44}, {"Mn": 1.78}]}, "ground_state": {"method": "r²SCAN", "program": "dft", "energy_above_hull_meV_per_atom": 78, "magnetic_order": "antiferromagnetic"}, "notes_on_the_results": {"notes": ["The cut breaks 17.2 Mn–Si (2.34 to 2.45 Å), 10.3 Al–Si (2.44 to 2.83 Å), 10.3 Mn–Al (2.46 to 2.60 Å), 10.3 Mn–Mn (2.64 to 3.02 Å) and 6.9 Al–Al (2.79 to 2.88 Å) bonds per nm², besides 3.4 Al–Si (3.09 Å) contacts, for the two new faces together.", "Another cut of this face gives 1.79 J/m², as the mean of its two sides.", "The remaining notes are on the crystal's structure and ground state.", "Against the structure on which the magnetic orders were first compared, the lowest one's relaxation strains the crystal by up to 3.7% and shifts atoms by up to 0.42 Å."]}, "run_times": {"this_property": ["The learned potential PET-OMat, first guess at the structure, which DFT may not use (32 atoms): 11 s on 4 vCPUs (AMD EPYC).", "The learned potential PET-OMat, screening and relaxations of candidate slabs, 5 runs: from 49 s (at most 96 atoms, 1 face) to 3.2 min (at most 96 atoms, 9 faces) on 16 vCPUs, summing to 9.2 min.", "r²SCAN relaxation in a fixed cell, 4 runs (spin-polarised, cell with vacuum): from 2.0 min (32 atoms, 40 k-points, 6 steps) to 7.0 min (96 atoms, 15 k-points, 7 steps) on 16 vCPUs, summing to 15 min.", "r²SCAN single point, 7 runs (spin-polarised): from 2.8 min (32 atoms, 96 k-points, cell with vacuum) to 7.4 min (64 atoms, 60 k-points, cell with vacuum) on 16 vCPUs (Intel Xeon), summing to 33 min.", "Together these used 15 vCPU-hours.", "These runs were for 4 cuts of its faces together."]}}